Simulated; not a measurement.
{"property": "segregation of a dopant, solute or vacancy to a planar fault", "host": "Al", "host_structure": "fcc", "fault": "coherent twin boundary on (1 1 1)", "guest": "S on a site of Al", "series": ["Guests on sites of Al at the coherent twin boundary on (1 1 1) in fcc Al"], "definition": "A segregation energy is that of the cell with the guest at a site, less that with it at the reference, 9.2 Å from the fault's middle. A negative one means that the fault binds the guest.", "method": "r²SCAN in VASP 6.6.1, with plane waves and PAW, in a fixed periodic cell of 192 sites, in which the faults lie 18 Å apart and the guest 9.8 Å from its images. The learned potential PET-MAD, which knows no charge, relaxed 15 starts, with the guest or its neighbours pushed off each site. r²SCAN relaxed every atom, from each ideal site and from a form off it, with no shake to break a start's symmetry. It took the PAW files Al and S, and our own optimiser moved the atoms. Any Bader charges are critic2's, on VASP's grid, and any moments are within the PAW spheres. The plane waves had a cutoff of 350 eV, with Gaussian smearing of 0.2 eV, and energies are taken to zero width. It was relaxed on 4×4×1 k-points, and its energy is on 10×10×2. Each final structure was run with and without spin, on the coarser mesh, and the lower state kept. PBEsol and RPBE repeated the main sites as single points on r²SCAN's structures, at 350 and 350 eV. The structures were scaled by 1.007 for PBEsol and 1.018 for RPBE, which brings the pure host to that functional's own volume. There is no spin–orbit coupling, and no vibration or temperature. Neighbours are listed out to 3.44 Å, or to 1.22 times the nearest one's distance if that is more. The clean fault's and the perfect crystal's values are from smaller cells, with their own meshes and cutoffs.", "known_errors": "No segregation energy has been checked directly. The changes that they imply in an intrinsic fault's energy missed their check against four measured alloys of Cu and Ag, with 5 to 10% of solute: all fell, as measured, but the median error was 75% (8 mJ/m²), and the three of Cu fell too far. Wider or longer cells, or denser k-meshes, moved the energies of ten substitutional solutes in nonmagnetic elemental metals by 0.005 eV (5%) on average, and at most by 0.02. Larger cells weren't tried in compounds. A search with three times the starts and no symmetry changed one of 13 cases drawn at random, none of them an interstitial, by over 0.01 eV. That was Ni in TiN, by 0.06, which can leave its site in several directions. A metal's expansion is an estimate, corrected by the finer mesh's stress and a guessed stiffness, and can differ by 0.05 Å from its relaxed structure's. Any checks and tests that are quoted were made in another program, our DFT code, on like cells. On six nonmagnetic solutes in metals, the two programs' segregation energies differed on average by 0.005 eV (6%) in r²SCAN, and 0.006 (9%) in PBEsol and RPBE.", "doubts": ["Some of these results are doubtful; see the notes after them."], "segregation_energy_on_the_site_nearest_the_fault's_middle_eV": {"r2SCAN": -0.236, "PBEsol": -0.165, "RPBE": -0.197}, "agreement": "The methods agree on the sign. They span 0.071, or 36% of their mean size.", "sites": [{"height_ang": 0.0, "segregation_energy_eV": {"r2SCAN": -0.236, "PBEsol": -0.165, "RPBE": -0.197}, "r2SCAN": {"without_the_guest": {"stacking": "hexagonal", "neighbours_ang": "6 Al at 2.821, 6 Al at 2.838"}, "neighbours_ang": "2 Al at 2.330, 2 Al at 2.504, 2 Al at 2.965, 4 Al at 3.218", "move_off_the_site_ang": 0.87, "bader_charge_e": -1.8, "segregation_on_the_coarser_mesh_eV": -0.247}}, {"height_ang": -2.32, "segregation_energy_eV": {"r2SCAN": -0.064, "PBEsol": -0.051, "RPBE": -0.048}, "r2SCAN": {"without_the_guest": {"stacking": "cubic", "neighbours_ang": "9 Al at 2.820, 3 Al at 2.838"}, "neighbours_ang": "3 Al at 2.414, 6 Al at 2.928, 3 Al at 3.380", "move_off_the_site_ang": 0.65, "bader_charge_e": -1.8, "segregation_on_the_coarser_mesh_eV": -0.154}}, {"height_ang": -4.62, "segregation_energy_eV": {"r2SCAN": -0.039}, "r2SCAN": {"without_the_guest": {"stacking": "cubic", "neighbours_ang": "9 Al at 2.820, 3 Al at 2.824"}, "neighbours_ang": "3 Al at 2.404, 6 Al at 2.934, 3 Al at 3.385", "move_off_the_site_ang": 0.68, "bader_charge_e": -1.8, "segregation_on_the_coarser_mesh_eV": -0.091}}, {"height_ang": -6.93, "segregation_energy_eV": {"r2SCAN": -0.019}, "r2SCAN": {"without_the_guest": {"stacking": "cubic", "neighbours_ang": "12 Al at 2.822"}, "neighbours_ang": "1 Al at 2.392, 2 Al at 2.399, 1 Al at 2.910, 1 Al at 2.932, 1 Al at 2.937, 1 Al at 2.948, 1 Al at 2.958, 1 Al at 2.969, 2 Al at 3.391, 1 Al at 3.398", "move_off_the_site_ang": 0.7, "bader_charge_e": -1.8, "segregation_on_the_coarser_mesh_eV": -0.087}}, {"height_ang": -9.24, "role": "the reference", "stands_at_eV": 0.0, "r2SCAN": {"without_the_guest": {"stacking": "cubic", "neighbours_ang": "12 Al at 2.821"}, "neighbours_ang": "1 Al at 2.323, 1 Al at 2.529, 1 Al at 2.539, 2 Al at 2.638, 2 Al at 2.962, 1 Al at 3.181, 1 Al at 3.196, 1 Al at 3.261, 1 Al at 3.277", "move_off_the_site_ang": 0.72, "bader_charge_e": -1.8}}], "change_in_the_fault's_energy_for_each_percent_of_those_sites_mJ_per_m2": {"about": "It's an estimate for dilute guests spread at random, with no segregation. One part sums the energies on the 5 atomic planes of Al nearest the fault, and is uncertain by about 2.2, from the reference alone. The other is from the clean fault's energies in our DFT code under biaxial strains of ±2%, as each per cent changes the lattice by +0.125%, taken as alike along all axes.", "r2SCAN": -10.2, "its_parts": {"from_the_sites": -10.3, "from_the_lattice": 0.1}}, "relaxation_volume_at_the_reference_from_the_cell's_pressure_r2SCAN_ang3": 6.0, "clean_fault_r2SCAN": {"energy_mJ_per_m2": 64.7, "expansion_along_the_normal_ang": 0.02, "volume_for_each_site_ang3": 15.91}, "perfect_crystal_r2SCAN": {"space_group": "Fm-3m (225)", "unstrained_cell_to_which_the_indices_refer": {"a_ang": 3.989, "b_ang": 3.989, "c_ang": 3.989, "alpha": 90.0, "beta": 90.0, "gamma": 90.0}, "bulk_modulus_at_fixed_shape_and_sites_GPa": 93}, "structures_r2SCAN": {"about": "The atoms are those nearest the guest, in Å from it, with z along the fault's normal.", "cell_ang": [[8.462, -4.885, 0.0], [0.0, 9.771, 0.0], [0.0, 0.0, 36.941]], "at_a_height_of_0.0_ang": ["S 0.000 0.000 0.000", "Al 0.733 2.211 0.000", "Al 2.281 -0.471 0.000", "Al 0.663 0.383 -2.385", "Al 0.663 0.383 2.385", "Al 0.654 -2.892 0.000", "Al -2.177 2.012 0.000", "Al -2.169 0.380 -2.346", "Al -2.169 0.380 2.346", "Al -0.756 -2.069 -2.346", "Al -0.756 -2.069 2.346", "Al -2.120 -2.836 0.000", "Al -3.516 -0.418 0.000", "Al 2.064 -2.060 -2.330", "Al 2.064 -2.060 2.330", "Al -0.752 2.817 -2.330", "Al -0.752 2.817 2.330", "Al 3.509 2.026 0.000", "Al 3.480 0.389 -2.330", "Al 3.480 0.389 2.330", "Al 2.077 2.820 -2.330", "Al 2.077 2.820 2.330", "Al -0.737 4.470 0.000", "Al 3.503 -2.873 0.000", "Al -3.564 -2.058 -2.315", "Al -3.564 -2.058 2.315", "Al -0.751 1.197 -4.661", "Al -0.751 1.197 4.661", "Al 0.661 -1.249 -4.661", "Al 0.661 -1.249 4.661"], "at_the_reference": ["S 0.000 0.000 0.000", "Al -2.321 0.067 -0.052", "Al -0.703 -0.719 2.320", "Al -0.712 -2.436 -0.087", "Al -0.703 0.838 -2.400", "Al -0.708 2.541 -0.007", "Al 0.716 1.726 2.296", "Al 0.713 -1.599 -2.390", "Al 2.120 -2.371 -0.050", "Al 2.131 -0.734 2.267", "Al 2.113 2.484 -0.040", "Al 2.119 0.851 -2.350", "Al 3.480 0.060 -0.045", "Al -2.124 1.715 2.279", "Al -2.127 -1.594 -2.371", "Al 0.701 -3.144 2.245", "Al 0.697 3.261 -2.334", "Al -3.521 -0.735 2.273", "Al -3.526 -2.387 -0.046", "Al -3.529 2.510 -0.047", "Al -3.528 0.859 -2.368", "Al -2.107 -3.156 2.252", "Al 3.520 -1.588 -2.350", "Al 3.526 1.710 2.258", "Al -2.112 3.279 -2.347", "Al -0.699 0.900 4.591", "Al -0.708 -4.052 -2.361", "Al -0.701 -0.778 -4.685", "Al -0.706 4.176 2.268", "Al 0.685 -4.826 -0.047"]}, "notes_on_the_results": {"doubts": ["The lowest form found isn't the same at every site, so a lower one may have been missed at some.", "The guest lies 0.72 Å off its site at the reference, and not every direction was tried at each site. "]}, "run_times": ["r²SCAN relaxation of the perfect crystal, in VASP (1 atoms): 258 s on 16 vCPUs (AMD EPYC).", "r²SCAN relaxation of a fault, with single points of it and of the perfect crystal, in VASP (16 atoms): 1,008 s on 32 vCPUs (AMD EPYC).", "a search of a guest's sites and forms on the learned potential PET-MAD (192 atoms): 91 s on 16 vCPUs (AMD EPYC).", "r²SCAN runs of the wide cell without a guest, in VASP, 2 runs (192 atoms): 2,698 to 6,340 s each on 32 vCPUs (AMD EPYC).", "r²SCAN relaxation and single point of a guest at one site, in VASP, 10 runs (192 atoms): 5,452 to 32,981 s each on 32 vCPUs (AMD EPYC, Intel Xeon).", "PBEsol search for the perfect crystal's volume, in VASP (1 atoms): 50 s on 16 vCPUs (AMD EPYC).", "PBEsol single points on r²SCAN's structures, in VASP, 3 runs (192 atoms): 4,642 to 21,324 s each on 32 vCPUs (AMD EPYC).", "RPBE search for the perfect crystal's volume, in VASP (1 atoms): 55 s on 16 vCPUs (AMD EPYC).", "RPBE single points on r²SCAN's structures, in VASP, 3 runs (192 atoms): 6,626 to 24,284 s each on 32 vCPUs (AMD EPYC)."]}